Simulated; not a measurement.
{"formula": "Ag2SeO4", "space_group": "I-42m", "property": "lattice thermal conductivity", "of": {"temperature_K": 600}, "method": {"name": "the phonons' Boltzmann equation with three-phonon, four-phonon and isotope scattering, and wave-like tunnelling between branches, on forces from r²SCAN", "program": "The DFT code, phono3py 4.13 and FourPhonon 1.3, with our own scripts for the force constants", "known_error": "In our tests near 300 K, some in PBEsol, crystals that were too anharmonic for this method or had imaginary modes came out at 0.3 to 4 times the measured value."}, "notes": ["The crystal is taken as perfectly ordered, and any mixing of its elements on one kind of site, as in a solid solution, would usually lower the conductivity, and greatly if their masses differ widely.", "Wavevectors q are in the reciprocal axes of the conventional cell.", "The remaining notes are on the crystal's structure and ground state.", "r²SCAN puts Cu's and Ag's filled d levels too high, so such a compound's gap is typically 0.8 to 1.5 eV too narrow, and can close."], "caution": "Some of these results are doubtful; see the notes after them.", "values": {"conductivity_W_per_m_K": null}, "structure": {"cell": {"a": 6.122, "c": 5.948}, "sites": [["Ag", "4d", 0, 0.5, 0.25], ["Se", "2a", 0, 0, 0], ["O", "8i", 0.1587, 0.1587, 0.1558]], "relaxed_in": "r²SCAN", "starting_structure": "a calculated one from the Alexandria database"}, "ground_state": {"method": "r²SCAN", "program": "dft", "energy_above_hull_meV_per_atom": 29, "magnetic_order": "none"}, "notes_on_the_results": {"notes": ["The conductivity isn't settled, since at 600 K the calculated widths of its phonons are on average 48.8% of their frequencies, counting none as over 100%, and we trust this perturbation theory only up to 8%. Without four-phonon scattering, whose calculated rates are unsure once they are so high, the mean width would be 14.7%. The fitted force constants give no imaginary phonon.", "The solution itself came to 0.83 W/(m K), as a mean over directions. That and the figures below may be far off, and count as no values. In our tests, crystals that were too anharmonic mostly came out at 0.4 to 0.9 times their measured conductivities, but CuI at 4 times. The force constants were fitted to the forces in 148 randomly displaced supercells, with Born charges found by perturbation theory with r²SCAN.", "By direction, the solution came to 0.90 W/(m K) in the plane of a and b, and 0.70 along c.", "The heat capacity is 2.42 MJ/(m³ K). In displacements as large as classical thermal motion's, the cubic forces are 26% of the harmonic ones. The strongest bonds set that figure, which says little of a loosely held atom. Over all the modes, most of which carry little heat, the phonons' widths are on average 48.8% of their frequencies, and would be 14.7% without four-phonon scattering. Four-phonon collisions make 53% of the scattering of those that carry the heat.", "Half of the heat is carried by phonons below 37 cm⁻¹, and nine tenths below 242, in a spectrum that reaches 855 and whose widest gap runs from 447 to 790. Half is carried by free paths of over 0.64 nm, in modes that hold 2.4% of the heat capacity. Half is carried by phonons that are faster than 1.6 km/s, and half by those that live longer than 0.44 ps. These medians follow whichever modes still carry the heat, so more scattering can raise them.", "By frequency, in steps of 50 cm⁻¹ from zero, the shares of the heat are 63, 10, 7, 6, 5, 1, 0 and 3%, with 5% above 400. By branch, counted from the lowest at each wavevector, the first 6 carry 23, 25, 18, 4, 1 and 0%, and the other 15 together 28%.", "These are the 8 modes with the largest shares of the heat on this mesh of 1,782 wavevectors, each with its number of equivalent wavevectors, its frequency, speed and lifetime, and their joint share: branch 3 at q = (1/9, 0, 1/11), ×8, 29 cm⁻¹, 4.2 km/s, 1.5 ps, 4.7%; branch 1 at q = (1/9, 0, 0), ×4, 5 cm⁻¹, 1.2 km/s, 17 ps, 2.9%; branch 3 at q = (1/9, 0, 0), ×4, 27 cm⁻¹, 4.5 km/s, 1.1 ps, 2.5%; branch 2 at q = (1/9, 0, 0), ×4, 7 cm⁻¹, 1.1 km/s, 16 ps, 2.1%; branch 2 at q = (2/9, 1/9, 1/11), ×16, 24 cm⁻¹, 2.0 km/s, 1.3 ps, 1.4%; branch 3 at q = (1/9, 1/9, 1/11), ×8, 38 cm⁻¹, 3.9 km/s, 0.57 ps, 1.4%; branch 2 at q = (1/9, 1/9, 1/11), ×8, 17 cm⁻¹, 1.9 km/s, 2.2 ps, 1.4%; branch 1 at q = (1/9, 0, 1/11), ×8, 10 cm⁻¹, 1.3 km/s, 4.2 ps, 1.3%. The modes nearest Γ also stand for the longer waves that the mesh misses, so their shares, and those of the lowest frequencies, depend on the mesh. The four-phonon rates are sampled at random, so the lifetime and share of a mode that is scattered mostly that way can be far off.", "It would be 30% higher without four-phonon scattering, the same with one isotope of each element, and the same by relaxation times. Tunnelling between modes gives 83% of it, or 0.69 W/(m K), which is left out of the shares of the heat above. In grains of 100 nm, whose walls scatter every phonon, it is 0.82 W/(m K), or 99% as much. That includes 0.69 W/(m K) of tunnelling, which was calculated again with the walls' scattering added to the modes' widths. Of the heat in those grains, tunnelling aside, half is carried below 38 cm⁻¹ and nine tenths below 245, and the lowest three branches carry 65%. With tunnelling, the conductivity within such a grain is 0.89 W/(m K) along a, 0.89 along b and 0.69 along c. Tunnelling isn't calculated again for the mean values without four-phonon scattering and with one isotope of each element, but is held at 0.69 W/(m K).", "By the fitted force constants, the lowest optical mode at Γ is 42 cm⁻¹, moving the atoms mostly along c, with 40% of its kinetic energy on Ag, 30% on O and 30% on Se; and the lowest mode of the waves that double the cell, at the zone-boundary point q = (0, 0, 1), is 13 cm⁻¹, moving the atoms mostly along c, with 99% of its kinetic energy on Ag. Under 40 cm⁻¹ the fit can be off by tens of cm⁻¹, and can hide a weak instability. A mode can be low because its atoms are heavy, so these shares needn't show which atom is held most loosely.", "At 600 K its phonons are strongly damped. Heat then also shifts their frequencies, which is left out, and can change the value by a third or more.", "In its harmonic spectrum, by frozen waves, a mode at Γ or on the zone's boundary is too soft, beside the calculation's noise, to be sure of its frequency or that it's real.", "The remaining notes are on the crystal's structure and ground state.", "The crystal lies 29 meV per atom above another structure of this formula, a measured one (COD 7209359) in space group Fddd."]}, "run_times": {"this_property": ["Drawing of randomly displaced supercells: 2 s on 4 vCPUs (AMD EPYC).", "r²SCAN single point, 120 runs: from 9 s (21 atoms, 16 k-points) to 42 s (35 atoms, 12 k-points) on 4 vCPUs, summing to 39 min.", "r²SCAN single point, 32 runs: from 6 s (35 atoms, 16 k-points) to 29 s (35 atoms, 36 k-points) on 16 vCPUs, summing to 7.0 min.", "r²SCAN DFPT permittivity and Born charges with their ground state (7 atoms, 192 k-points, further k-points of its own for the field's response): 42 s on 4 vCPUs (Intel Xeon).", "phono3py and FourPhonon, phonon Boltzmann transport with three-phonon scattering and randomly sampled four-phonon processes, after a fit of force constants to given forces (7 atoms, 1,782 three-phonon q-points): 2.9 min on 16 vCPUs (AMD EPYC).", "Together these used 5.3 vCPU-hours."]}}